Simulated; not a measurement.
{"material": "amorphous Pb₃₆La₁₄Te₅₀ oxide", "nominal_atomic_percent": {"La": 5.45, "O": 61.09, "Pb": 14.01, "Te": 19.46}, "how_its_cells_were_made": "The learned potential PET-MAD-S 1.6 cooled 6 melts of about 100 atoms (starting temperature 3400 to 3900 K) at 76 to 85 K/ps, with its pressure corrected to DFT's, to 45% of their starting temperature, and then to 300 K in a few ps. VASP, in r²SCAN+rVV10 without spin, then relaxed each glass's atoms and volume at 0 K. Springs kept the hot anions from pairing. So fast a quench leaves more disorder than a real glass has, and the composition may really crystallise or unmix.", "cells": 6, "density": {"method": "The volume that VASP's r²SCAN+rVV10 gave after the learned potential's quench.", "known_error": "It was 4% from the measured density (root mean square) in 45 oxide glasses and dense films.", "g_per_cm3": 6.58}, "thermal_conductivity": {"method": "Calculated by the harmonic theory of Allen and Feldman, in r²SCAN+rVV10 without spin, by our plane-wave PAW DFT code. That relaxed each cell's atoms again at its volume, to 0.003 eV/Å, and found its force constants by perturbation theory, at 500 eV and Γ. They were interpolated to 4×4×4 wavevectors, with the long-ranged forces of the Born charges. A mode's diffusivity sums its couplings to the others by the heat flux, and we gave that sum's delta function a Gaussian's standard deviation of 0.69 to 0.73 meV, which is four spacings of the lower half of the modes. The modes have Bose–Einstein statistics, and the structure is frozen at every temperature. Anharmonicity, the long free paths of sound waves, any electrons' heat and a film's interfaces are left out.", "known_error": "It usually reads low, and it failed its check on films. For about 55 bulk oxide glasses at room temperature, it gave a median 0.8 of the measured value, and 0.65 to 1.1 for eight in ten. About a quarter of those were measured as diffusivities, which we multiplied by our own heat capacities. For 19 oxide and nitride films the median was 0.8 too, but that range was 0.5 to 1.6, and it predicted the changes between one laboratory's films no better than assuming none. In–Zn and In–Ga–Zn oxides read 0.45 to 0.75, and no oxide of Hf or Zr could be checked. Other temperatures are nearly unchecked, and the cold values can be much lower still, as Si₃N₄'s was at 100 K.", "numerical_tests": "In tests on three to fourteen oxide cells each, other k-points, a higher cutoff or HSE06 moved the value at 300 K by under 2%. Twice the atoms moved Al₂O₃'s by 2%, and SiO₂'s by −1 ± 8%. VASP's force constants, with our own sum, agreed within 3% in two cells.", "cautions": ["Some of these results are doubtful; see the notes after them."], "at_300_k_w_per_m_k": 0.386, "its_standard_error_over_the_cells": 0.006, "by_cell_at_300_k_w_per_m_k": {"1": 0.405, "2": 0.387, "3": 0.388, "4": 0.368, "5": 0.371, "6": 0.396}, "thermal_diffusivity_at_300_k_mm2_per_s": 0.204, "by_temperature_w_per_m_k": {"100 K": 0.248, "150 K": 0.304, "200 K": 0.341, "250 K": 0.367, "300 K": 0.386, "400 K": 0.409, "500 K": 0.422, "600 K": 0.43}, "notes_on_the_results": {"cautions": ["In cells 2, 3, 4 and 5, some interpolated modes away from Γ are imaginary, and are left out."]}}, "minimum_thermal_conductivity": {"method": "Cahill and Pohl's formula, for comparison, with the speeds of sound from Voigt's averages of VASP's r²SCAN+rVV10 elastic constants. For those a learned potential proposed how the ions follow a strain.", "known_error": "For about 75 oxides and nitrides, the value at 300 K was a median 1.0 times the measured one, and 0.7 to 1.6 for eight in ten. Such cells' Young's moduli average about a fifth under the measured ones, so the speeds are probably a tenth low.", "longitudinal_and_transverse_speeds_km_per_s": [2.71, 1.43], "at_300_k_w_per_m_k": 0.44, "at_high_temperature_w_per_m_k": 0.45}, "thermodynamics": {"method": "Our harmonic sums over the same r²SCAN+rVV10 modes of our DFT code, at constant volume.", "known_error": "They weren't checked against measurements. They leave out anharmonicity, expansion, the glass transition and the configurational entropy.", "heat_capacity_j_per_g_k": {"100 K": 0.166, "150 K": 0.213, "200 K": 0.246, "250 K": 0.27, "300 K": 0.288, "400 K": 0.31, "500 K": 0.323, "600 K": 0.33}, "vibrational_entropy_at_300_k_j_per_k_and_mole_of_atoms": 29.0, "zero_point_energy_mev_per_atom": 52.9}, "vibrations": {"method": "Our sums over the same harmonic r²SCAN+rVV10 modes and Allen–Feldman diffusivities of our DFT code, with the cells pooled. A participation ratio is 1 where all atoms share a mode's energy equally.", "known_error": "They weren't checked against measurements. In four cells of various glasses, VASP's wavenumbers agreed within about 5 cm⁻¹ (root mean square). So small a cell describes the lowest band poorly, and overstates a localised mode's participation ratio.", "columns": ["per cent of the modes", "their mean diffusivity in mm²/s", "per cent of the conductivity at 300 K", "their mean participation ratio at Γ", "per cent of the infrared intensity at Γ, by the Born charges of every cell"], "by_wavenumber_per_cm": {"0 to 50": [8.7, 0.368, 19.1, 0.23, 0.6], "50 to 100": [15.8, 0.22, 20.6, 0.29, 2.9], "100 to 150": [13.0, 0.191, 14.4, 0.35, 4.5], "150 to 200": [10.0, 0.176, 9.9, 0.33, 5.8], "200 to 250": [7.3, 0.172, 6.9, 0.27, 5.9], "250 to 300": [6.6, 0.162, 5.5, 0.24, 8.8], "300 to 350": [7.0, 0.175, 6.0, 0.24, 9.8], "350 to 400": [6.1, 0.215, 6.1, 0.24, 8.7], "400 to 450": [4.0, 0.184, 3.1, 0.16, 6.3], "450 to 500": [2.1, 0.117, 1.0, 0.08, 2.2], "500 to 550": [1.3, 0.094, 0.4, 0.06, 3.6], "550 to 600": [1.6, 0.093, 0.5, 0.05, 6.4], "600 to 650": [4.3, 0.149, 1.9, 0.13, 15.1], "650 to 700": [4.8, 0.206, 2.7, 0.18, 12.2], "700 to 750": [4.6, 0.141, 1.6, 0.14, 5.0], "750 to 800": [2.7, 0.065, 0.4, 0.07, 2.2]}}, "dielectric_response": {"method": "Perturbation theory in r²SCAN+rVV10 by our DFT code, on a shifted 2×2×2 mesh, with the ions' part from the harmonic modes at Γ. One soft mode can dominate that part in a cell, so these are medians over every cell.", "known_error": "These weren't themselves checked against measurements. In 356 oxide cells both constants were a median 2% above those of a method in VASP, whose static constant erred by about 25% against measured oxides. That one was 1.6 to 1.8 times too high for five of nine films with much La or Zr, and only 0.4 to 0.6 of the four highest measured constants, those of Nb₂O₅, SrTa₂O₆, LaLuO₃ and a bismuth borate.", "electronic_dielectric_constant": 4.48, "static_dielectric_constant": 21.4, "mean_born_charges_e": {"La": 4.34, "O": -2.21, "Pb": 3.09, "Te": 3.54}}, "run_times": ["r²SCAN+rVV10 relaxation, perturbation theory with a field and Allen–Feldman sums in our DFT code, 6 runs (98 to 103 atoms): 820 to 1,143 s each on 16 vCPUs (AMD EPYC)."]}